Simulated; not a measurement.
{"material": "YCu5", "structure_type": "space group P6/mmm", "space_group": "P6/mmm (191)", "method": "Plane-wave PAW DFT, on a perfect, fully ordered crystal. r²SCAN, PBEsol and RPBE each relaxed it at 0 K within its space group, and searched its primitive cell for a lower electronic or magnetic state. Each keeps its own lattice. The main method is r²SCAN, whose lattice and moments any further method takes, with no such search. Spin–orbit coupling is left out unless it's named. The linearised Boltzmann equation was solved with harmonic phonons and their couplings from density-functional perturbation theory. It leaves out thermal expansion, anharmonicity, defects, and scattering by other electrons or by spins. A mean resistivity is that of the mean conductivity. A mean free path is the Fermi surface's ρλ over the resistivity, unless it's weighted by the current.", "lab_check": "This method missed its lab check. At room temperature the main method differed from the measured phonon-limited resistivities of 10 compounds by a factor of 1.6 on average (7 too low). Studies of one compound can differ by 70%. It differed from 16 less certain values, most of which include defects' resistance, by a factor of 1.9 on average (15 too low).", "conventional_cell_by_method": {"r²SCAN": {"a_A": 4.9943, "c_A": 4.0368}, "PBEsol": {"a_A": 4.9581, "c_A": 4.023}, "RPBE": {"a_A": 5.1052, "c_A": 4.1388}}, "primitive_cell_in_r²SCAN": {"vectors_A": [[4.9943, 0.0, 0.0], [-2.4971, 4.3252, 0.0], [0.0, 0.0, 4.0368]], "fractional_sites": [["Y", 0.0, 0.0, 0.0], ["Cu", 0.3333, 0.6667, 0.0], ["Cu", 0.6667, 0.3333, 0.0], ["Cu", 0.5, 0.0, 0.5], ["Cu", 0.0, 0.5, 0.5], ["Cu", 0.5, 0.5, 0.5]]}, "by_method": {"r²SCAN": {"resistivity_uohm_cm": {"295 K": {"along a": 11.8, "along c": 5.42, "mean": 8.49}, "373 K": {"along a": 15.5, "along c": 7.08, "mean": 11.1}, "673 K": {"along a": 30.2, "along c": 13.6, "mean": 21.5}}, "at_295_K": {"mean_free_path_nm": {"along a": 11.3, "along c": 11.2}, "current_weighted_mean_free_path_nm": {"along a": 11.9, "along c": 11.8}}, "on_the_0_K_Fermi_surface": {"electron_phonon_coupling": 0.246, "transport_coupling": {"along a": 0.243, "along c": 0.294}, "log_mean_phonon_meV": 14.2, "squared_plasma_energy_eV2": {"along a": 24.1, "along c": 62.3}}}, "PBEsol": {"resistivity_uohm_cm": {"295 K": {"along a": 13.5, "along c": 5.99, "mean": 9.51}, "373 K": {"along a": 17.6, "along c": 7.74, "mean": 12.4}, "673 K": {"along a": 33.8, "along c": 14.6, "mean": 23.5}}, "at_295_K": {"mean_free_path_nm": {"along a": 9.85, "along c": 10.2}, "current_weighted_mean_free_path_nm": {"along a": 10.6, "along c": 10.9}}, "on_the_0_K_Fermi_surface": {"electron_phonon_coupling": 0.242, "transport_coupling": {"along a": 0.244, "along c": 0.297}, "log_mean_phonon_meV": 14.1, "squared_plasma_energy_eV2": {"along a": 21.8, "along c": 57.2}}}, "RPBE": {"resistivity_uohm_cm": {"295 K": {"along a": 13.7, "along c": 6.01, "mean": 9.61}, "373 K": {"along a": 17.9, "along c": 7.81, "mean": 12.5}, "673 K": {"along a": 34.6, "along c": 15.0, "mean": 24.2}}, "at_295_K": {"mean_free_path_nm": {"along a": 10.2, "along c": 10.6}, "current_weighted_mean_free_path_nm": {"along a": 10.8, "along c": 11.1}}, "on_the_0_K_Fermi_surface": {"electron_phonon_coupling": 0.253, "transport_coupling": {"along a": 0.249, "along c": 0.286}, "log_mean_phonon_meV": 12.9, "squared_plasma_energy_eV2": {"along a": 21.6, "along c": 55.2}}}, "r²SCAN with spin–orbit coupling": {"resistivity_uohm_cm": {"295 K": {"along a": 12.0, "along c": 5.5, "mean": 8.61}, "373 K": {"along a": 15.7, "along c": 7.16, "mean": 11.2}, "673 K": {"along a": 30.7, "along c": 13.8, "mean": 21.8}}, "at_295_K": {"mean_free_path_nm": {"along a": 11.3, "along c": 11.1}, "current_weighted_mean_free_path_nm": {"along a": 11.8, "along c": 11.8}}, "on_the_0_K_Fermi_surface": {"electron_phonon_coupling": 0.245, "transport_coupling": {"along a": 0.242, "along c": 0.293}, "log_mean_phonon_meV": 14.2, "squared_plasma_energy_eV2": {"along a": 23.7, "along c": 61.3}}}}, "mean_resistivity_at_295_K": {"range_across_methods_as_percent_of_their_mean": 12.0, "over_copper's_in_the_same_functional": {"r²SCAN": 5.12, "PBEsol": 5.87, "RPBE": 5.15, "r²SCAN with spin–orbit coupling": 5.19}}, "convergence_in_r²SCAN_at_295_K": {"meshes": {"electrons": [15, 15, 16], "phonons": [3, 3, 4], "scattering": [16, 16, 16]}, "compared_with": "only a scattering mesh of half the divisions", "largest_change_of_the_resistivity_along_an_axis_percent": 0.6}, "run_times": ["r²SCAN relaxation of the crystal, with a search for lower electronic states, in the DFT code (6 atoms): 47 s on 32 vCPUs (AMD EPYC).", "PBEsol relaxation of the crystal, with a search for lower electronic states, in the DFT code (6 atoms): 51 s on 32 vCPUs (AMD EPYC 9755).", "RPBE relaxation of the crystal, with a search for lower electronic states, in the DFT code (6 atoms): 37 s on 32 vCPUs (AMD EPYC).", "r²SCAN phonons and phonon-limited resistivity, in the DFT code, 2 runs (6 atoms): 1,466 to 2,168 s each on 32 vCPUs (Intel Xeon).", "PBEsol phonons and phonon-limited resistivity, in the DFT code, 2 runs (6 atoms): 686 to 1,108 s each on 32 vCPUs (AMD EPYC, Intel Xeon).", "RPBE phonons and phonon-limited resistivity, in the DFT code, 2 runs (6 atoms): 561 to 812 s each on 32 vCPUs (AMD EPYC, Intel Xeon).", "r²SCAN with spin–orbit coupling phonons and phonon-limited resistivity, in the DFT code, in which at least one calculation stopped for want of memory, 2 runs: 12,382 to 26,588 s each on 32 vCPUs (AMD EPYC).", "r²SCAN with spin–orbit coupling phonons and phonon-limited resistivity, in the DFT code, 2 runs (6 atoms): 687 to 771 s each on one H100."]}